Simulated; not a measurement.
{"formula": "KBr", "space_group": "Fm-3m", "property": "Seebeck coefficient against doping and temperature", "of": {"carriers": "electrons"}, "method": {"name": "Boltzmann equation at a constant relaxation time, on HSE06's bands with spin–orbit coupling, as our own script fitted them to its levels and r²SCAN's", "program": "The DFT code and BoltzTraP2 26.3.1", "known_error": "In our only tests with gaps over 1 eV in r²SCAN, on three oxides and TiCoSb, whose gaps reach 2.2 eV, it fell short of all 14 measured coefficients, typically by a third."}, "notes": ["BoltzTraP2 interpolated the bands from 49 k-points that symmetry leaves distinct, and misses further points near the edges by about 1 meV.", "Each mass is that of one parabolic band with as many electrons and the same conductivity or Seebeck coefficient.", "While one sign of carrier conducts, the coefficient depends on how the relaxation time changes with energy, and not on its length. The second set of values has scattering in proportion to the density of states, which in doped crystals missed measurements by more, nearly always falling short, and sometimes had the wrong sign.", "The highest power factor is sought among the dopings of 10¹⁷ to 10²¹ per cm³ that give the coefficient the carriers' own sign, and leave the Fermi level within 0.5 eV of the gap.", "Doping only moves the Fermi level in the static crystal's bands, which is crude at 10²¹ per cm³. Phonon drag and polarons are left out, and whether the crystal can be so doped or so heated isn't calculated.", "The remaining notes are on the crystal's structure and ground state.", "The gap of a halide in r²SCAN+rVV10 is typically 25 to 35% too narrow, by our tests."], "caution": "Some of these results are doubtful; see the notes after them.", "values": {"net_doping_per_cm3": [1e+18, 1e+19, 1e+20, 1e+21], "seebeck_coefficient_microvolt_per_K": {"300 K": [-368, -181, -53, null], "600 K": [-458, -264, -100, null], "900 K": [-512, -316, -138, null]}, "seebeck_coefficient_with_scattering_by_density_of_states_microvolt_per_K": {"300 K": [-319, -140, -33, null], "600 K": [-409, -218, -66, null], "900 K": [-461, -267, -97, null]}, "conductivity_over_relaxation_time_1e18_per_ohm_m_s": {"300 K": [0.073, 0.73, 6.9, null], "600 K": [0.071, 0.71, 6.8, null], "900 K": [0.069, 0.69, 6.6, null]}, "fermi_level_above_the_conduction_band_bottom_eV": {"300 K": [-0.04, 0.03, 0.2, null], "600 K": [-0.15, -0.02, 0.19, null], "900 K": [-0.27, -0.08, 0.17, null]}, "conductivity_mass_in_electron_masses": {"300 K": [0.38, 0.39, 0.41, null], "600 K": [0.4, 0.4, 0.42, null], "900 K": [0.41, 0.41, 0.42, null]}, "seebeck_mass_in_electron_masses": {"300 K": [0.38, 0.38, 0.39, null], "600 K": [0.38, 0.38, 0.39, null], "900 K": [0.38, 0.39, 0.39, null]}, "highest_power_factor_over_relaxation_time_1e10_W_per_m_K2_s": {"300 K": 2.5, "600 K": 7.1, "900 K": 13}, "doping_at_that_power_factor_per_cm3": {"300 K": 2e+19, "600 K": 6e+19, "900 K": 1e+20}, "seebeck_coefficient_at_that_power_factor_microvolt_per_K": {"300 K": -128, "600 K": -135, "900 K": -136}, "gap_of_these_bands_eV": 5.51}, "structure": {"cell": {"a": 6.54}, "sites": [["K", "4a", 0, 0, 0], ["Br", "4b", 0.5, 0.5, 0.5]], "relaxed_in": "r²SCAN+rVV10", "starting_structure": "a measured one from the Crystallography Open Database"}, "ground_state": {"method": "r²SCAN+rVV10", "program": "dft", "energy_above_hull_meV_per_atom": 0, "magnetic_order": "none"}, "notes_on_the_results": {"notes": ["The bands are r²SCAN's, corrected by a fit to HSE06's own levels at 49 k-points. Near the edges the fit misses a point that is left out of it by about 1 meV, on average.", "The bands have a gap of 5.51 eV, against a gap of 5.00 eV in r²SCAN with spin–orbit coupling.", "Within 0.3 eV of their bottom, the conduction bands have minima at Γ (one valley).", "A null Seebeck coefficient at one doping is where the Fermi level would lie over 0.5 eV beyond the gap, which wasn't calculated.", "The remaining notes are on the crystal's structure and ground state.", "Learned potentials relaxed some other structures of this formula and put them higher, and DFT didn't calculate them, so one may still be lower."]}, "run_times": {"this_property": ["r²SCAN single point, 2 runs (2 atoms): 4 s (5×5×5 k-mesh) and 4 s (8×8×8 k-mesh) on 4 vCPUs (AMD EPYC).", "r²SCAN single point with band energies, 2 runs (2 atoms, 5×5×5 k-mesh): 3 s (bands at 2 k-points) and 4 s (bands at 47 k-points) on 4 vCPUs (AMD EPYC).", "r²SCAN+SOC single point with band energies, 4 runs (2 atoms, 5×5×5 k-mesh): from 6 s (bands at 34 k-points) to 7 s (bands at 29 k-points) on 4 vCPUs (AMD EPYC), summing to 25 s.", "Gaussian-process model of a hybrid's correction to the bands, 3 runs: 1 s each on 4 vCPUs (AMD EPYC), summing to 3 s.", "HSE06+SOC single point with band energies, 2 runs (2 atoms, 4×4×4 k-mesh, light settings): 11 s (bands at 13 k-points) and 14 s (bands at 28 k-points) on 16 vCPUs (AMD EPYC).", "BoltzTraP2, band interpolation and Boltzmann transport (2 atoms, 4 bands, 49 irreducible k-points): 6 s on 4 vCPUs (AMD EPYC).", "BoltzTraP2, band interpolation and search for valleys (2 atoms, 4 bands, 49 irreducible k-points): 3 s on 4 vCPUs (AMD EPYC).", "Together these used 10 vCPU-minutes."]}}